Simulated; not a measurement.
{"formula": "Cu4Ag2Au5", "space_group": "C2/m", "property": "plasma frequency and Fermi velocity", "method": {"name": "r²SCAN", "program": "The DFT code and BoltzTraP2 26.3.1", "known_error": "In our tests on 28 metals, its plasma frequencies missed the measured ones by 13% in the median and were mostly too high, most of all in the magnets Fe and FeSn, at 1.7 and 2.6 times the measured."}, "notes": ["BoltzTraP2 interpolated the bands from 15494 irreducible k-points. The sums over the Fermi surface are at 300 K, without spin–orbit coupling. The plasma frequency is Drude's, unscreened. All electrons are taken to have one mean free path λ, which isn't calculated. Correlations that make electrons heavier are left out."], "values": {"plasma_frequency_eV": 7.73, "rms_fermi_velocity_1e5_m_per_s": 11.4, "resistivity_times_mean_free_path_1e-16_ohm_m2": 9.59, "lowest_plasma_frequency_eV": 7.41, "highest_plasma_frequency_eV": 8.0, "resistivity_times_mean_free_path_along_best_axis_1e-16_ohm_m2": 8.91, "resistivity_times_mean_free_path_along_worst_axis_1e-16_ohm_m2": 10.4}, "structure": {"cell": {"a": 9.055, "b": 4.026, "c": 9.486, "beta": 101.96}, "sites": [["Cu", "4i", 0.1917, 0, 0.2719], ["Cu", "4i", 0.4501, 0, 0.1762], ["Ag", "4i", 0.0803, 0, 0.644], ["Au", "2a", 0, 0, 0], ["Au", "4i", 0.2803, 0, 0.902], ["Au", "4i", 0.3608, 0, 0.5587]], "relaxed_in": "r²SCAN", "starting_structure": "a calculated one from the Alexandria database"}, "ground_state": {"method": "r²SCAN", "program": "dft", "energy_above_hull_meV_per_atom": 54, "magnetic_order": "none"}, "notes_on_the_results": {"notes": ["The plasma frequency is 8.00 eV at 9° from a, 7.76 along b and 7.41 at 9° from the normal to the ab plane, with a root mean square of 7.73. On their own k-mesh, these sums have 0.27 states per eV and atom at the Fermi level.", "The resistivity times λ is 8.91 × 10⁻¹⁶ Ω m² at 8° from a, 9.55 along b and 10.4 at 8° from the normal to the ab plane, with a harmonic mean of 9.59."]}, "run_times": {"this_property": ["r²SCAN single point with band energies, 43 runs (11 atoms, 300 k-points): from 16 s (bands at 320 k-points) to 73 s (bands at 736 k-points) on 16 vCPUs, summing to 26 min.", "BoltzTraP2, band interpolation and Boltzmann transport, 4 runs (11 atoms, 6 bands): from 16 s (352 irreducible k-points) to 60 s (2,658 irreducible k-points) on 4 vCPUs (AMD EPYC), summing to 1.9 min.", "BoltzTraP2, band interpolation and Boltzmann transport, 2 runs (11 atoms, 6 bands): 2.2 min (7,352 irreducible k-points) and 12 min (15,494 irreducible k-points) on 32 vCPUs.", "Together these used 15 vCPU-hours."]}}